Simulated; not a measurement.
{"formula": "In4Sn2Bi5", "space_group": "C2/m", "property": "relaxed structure and formation energy", "method": {"name": "r²SCAN+rVV10", "program": "dft"}, "notes": ["The values with spin–orbit coupling rest on a further run, with no atom moved. All the others leave it out.", "The hull is built from a list of measured and predicted phases of these elements, in the same method. Most of those were relaxed by a learned potential and then loosely by DFT, which in a few left the potential's cell as it was.", "Without spin–orbit coupling, which lowers free atoms of Tl, Pb, Bi and Po, the cohesive energy is too high.", "The states at the Fermi level are averaged over about 0.1 eV.", "A label such as In1 counts that element's sites, in the structure's order.", "The formation energy is relative to fcc In, grey Sn and rhombohedral Bi.", "Our list of phases has no other structure of this formula, so none was compared."], "caution": "Some of these results are doubtful; see the notes after them.", "structure": {"cell": {"a": 9.415, "b": 8.496, "c": 8.909, "beta": 107}, "sites": [["In", "4i", 0.258, 0, 0.3777], ["In", "4i", 0.3437, 0, 0.06], ["Sn", "4i", 0.2958, 0, 0.7215], ["Bi", "2a", 0, 0, 0], ["Bi", "8j", -0.0233, 0.2345, 0.2922]], "relaxed_in": "r²SCAN+rVV10", "before_relaxation": {"source": "a calculated one from the Alexandria database", "space_group": "C2/m", "cell": {"a": 9.444, "b": 8.651, "c": 9.222, "beta": 110.82}, "sites": [["In", "4i", 0.3015, 0, 0.401], ["In", "4i", 0.3544, 0, 0.0697], ["Sn", "4i", 0.2692, 0, 0.7243], ["Bi", "2a", 0, 0, 0], ["Bi", "8j", 0.0007, 0.2265, 0.2955]]}}, "values": {"formation_energy_eV_per_atom": 0.072, "energy_above_hull_meV_per_atom": 101, "cohesive_energy_eV_per_atom": 2.68, "band_gap_eV": 0.0, "states_at_fermi_level_per_eV_per_atom": 0.4, "unenhanced_sommerfeld_coefficient_mJ_per_K2_per_mol_of_atoms": 0.94, "density_g_per_cm3": 8.49, "volume_Å3_per_atom": 30.98, "magnetic_order": "none", "formation_energy_with_spin_orbit_eV_per_atom": 0.076, "band_gap_with_spin_orbit_eV": 0.0, "states_at_fermi_level_with_spin_orbit_per_eV_per_atom": 0.42, "dimensions_of_bonding": 3, "is_polar": false, "nearest_neighbours_Å": {"In–Sn": 2.92, "In–Bi": 3.07}, "neighbours": {"In1": "1 Sn at 2.98 Å, 1 In at 3.16 Å and 5 Bi (2 at 3.22, 2 at 3.29 and 1 at 3.53 Å)", "In2": "2 Sn at 2.92 and 3.38 Å, 3 Bi (2 at 3.07 and 1 at 3.12 Å) and 2 In at 3.16 and 3.41 Å", "Sn": "3 In (1 at 2.92, 1 at 2.98 and 1 at 3.38 Å) and 4 Bi (2 at 3.14 and 2 at 3.22 Å)", "Bi1": "4 In (2 at 3.12 and 2 at 3.53 Å) and 4 Bi at 3.34 Å", "Bi2": "3 In (1 at 3.07, 1 at 3.22 and 1 at 3.29 Å), 2 Sn at 3.14 and 3.22 Å and 2 Bi at 3.34 and 3.60 Å"}, "lowest_mixture_of_other_formulas": [{"formula": "InBi", "space_group": "F-43m", "share_of_atoms": 0.727, "formation_energy_eV_per_atom": -0.04, "structure_is_from": "the Materials Project"}, {"formula": "Sn", "share_of_atoms": 0.182}, {"formula": "Bi", "share_of_atoms": 0.091}], "energy_above_that_mixture_meV_per_atom": 101}, "notes_on_the_results": {"notes": ["DFT reaches this structure both by itself and after a learned potential has taken the relaxation's first steps. No distortion of lower symmetry was looked for, except any that an order of spins or orbitals brings, so the crystal may be unstable against one.", "The crystal's relaxation moved far from the starting structure.", "The InBi in the mixture lies 13 meV per atom below a measured form, which is in space group P4/nmm (COD 9008957).", "No lower state came from starting with parallel or opposed spins."], "on_the_method": {"known_error": "On compounds with a large volume per atom in our tests, it missed measured formation enthalpies by 0.06 eV per atom and volumes by 1.7% on average. Its competing phases and elements may have used any of our builds. Put on one zero, their energies agreed within 0.13 meV per atom in nine of ten, but about one magnetic run in fifty ended in another state."}}, "run_times": {"relaxation_and_ground_state": ["The learned potential PET-MAD, first guess at the structure, which DFT may not use (11 atoms): 14 s on 4 vCPUs (AMD EPYC).", "r²SCAN+rVV10 single point, 3 runs (11 atoms): from 20 s (96 k-points, light settings) to 28 s (32 k-points, spin-polarised) on 4 vCPUs (Intel Xeon), summing to 75 s.", "r²SCAN+rVV10 single point, 11 runs: from 7 s (11 atoms, 300 k-points) to 29 s (11 atoms, 120 k-points, spin-polarised, light settings) on 16 vCPUs, summing to 2.5 min.", "r²SCAN+rVV10 relaxation, 5 runs (11 atoms): from 6 s (48 k-points, 5 steps) to 67 s (300 k-points, 7 steps) on 16 vCPUs, summing to 2.3 min.", "r²SCAN+rVV10 single point with band energies (11 atoms, 147 k-points, bands at 205 k-points): 12 s on 16 vCPUs (AMD EPYC).", "r²SCAN+rVV10 single point with density of states (11 atoms, 75 k-points, 600-point k-mesh for the density of states): 9 s on 16 vCPUs (AMD EPYC).", "r²SCAN+rVV10+SOC single point with density of states (11 atoms, 75 k-points, 600-point k-mesh for the density of states): 29 s on 16 vCPUs (AMD EPYC).", "Together these used 97 vCPU-minutes."]}}